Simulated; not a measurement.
{"material": "amorphous Hf₇₄Si₁₈Al₈ oxide", "family": "amorphous high-κ oxides", "design": {"base": "Hf", "second": "Al", "second_percent": 8, "third": "Si", "third_percent": 18, "fourth": null, "fourth_percent": 0, "nitrogen": 0}, "nominal_atomic_percent": {"Al": 2.7, "Hf": 25.0, "O": 66.22, "Si": 6.08}, "method": "One cell of this glass, which learned potentials quenched from the melt and DFT then relaxed. One cell's values scatter about the glass's. Springs kept the hot anions from pairing. So fast a quench leaves more disorder than a real glass has, and the composition may really crystallise or unmix. VASP then calculated the cells in r²SCAN+rVV10 at one k-point, without spin. A cell counts as relaxed if no force is over 0.15 eV/Å. A learned potential proposes how the ions follow a strain or a field, and directions in which it slides are pinned. That can leave one cell's modulus a fifth too high. The moduli are Voigt's averages, an upper bound. Neighbours are counted within 1.32 times the cation's usual distance to its three nearest anions, and their means are over the cations. The mean bond length averages each kind of bond's median. The formation energy is from the elements' crystals and molecules, whose runs had their own cutoff and k-meshes, with no correction. The electrons' responses are plain r²SCAN's. The spectrum is of independent electrons on a finer mesh, with the empty bands raised by HSE06's shift. Tauc's line is fitted where α is 30,000 to 200,000 per cm, and no gap is given where it ends well below the cells' lowest transitions. The index is at 633 nm, from ε∞ in a finite field, with that spectrum's dispersion.", "check_against_measurements": {"summary": "Against measurements on dense films and bulk glasses of oxides and oxynitrides, this method's mean error, and its root-mean-square error in a change, were: density 1% low and 5% (45 cases); Young's modulus 18% low and 21% (29 cases); index 1% high and 3% (34 cases); dielectric constant κ 3% low and 37% (76 cases); Tauc gap 13% low and 23% (31 cases, and 1 with no value). Over amorphous materials of all sorts, they were 1% high and 2% for 50 bond lengths, and 1% high and 13% for 53 coordination numbers. No formation energy or thermal conductivity was compared.", "properties": {"density": {"bar": "met", "least_change_taken_as_resolved": "12%"}, "Young's modulus": {"bar": "missed, with an error in a change of 21% (23% among films), against a bar of 11% and 64% for predicting no change", "least_change_taken_as_resolved": "26%"}, "refractive index": {"bar": "missed, with an error in a change of 4.1% among films, against a bar of 3.5% and 19% for predicting no change", "least_change_taken_as_resolved": "7%"}, "dielectric constant κ": {"bar": "missed, with an error in a change of 37% (45% among films), against a bar of 15% and 90% for predicting no change", "least_change_taken_as_resolved": "57%"}, "Tauc gap": {"bar": "missed, with an error in a change of 23%, against a bar of 9% and 39% for predicting no change", "least_change_taken_as_resolved": "26%"}, "mean bond length": {"bar": "missed, with an error in a change of 2.7% among films, against a bar of 2% and 22% for predicting no change", "least_change_taken_as_resolved": "4%"}, "mean coordination number": {"bar": "missed, with an error in a change of 13% (15% among films), against a bar of 10% and 69% for predicting no change", "least_change_taken_as_resolved": "17%"}}}, "atoms_in_the_cell": {"Al": 4, "Hf": 25, "O": 68, "Si": 6}, "density_g_per_cm3": 7.34, "youngs_modulus_gpa": 136.319, "mean_coordination": 5.714, "mean_bond_length_angstrom": 2.022, "formation_energy_ev_per_atom": -3.519, "static_dielectric_constant": 13.189, "refractive_index": 1.923, "tauc_gap_ev": 5.925, "bulk_modulus_gpa": 118.765, "shear_modulus_gpa": 52.082, "electronic_dielectric_constant": 3.608, "hse06_gap_between_levels_at_gamma_ev": 5.76, "failures": [], "structure_from_the_learned_potential": {"cubic_cell_side_angstrom": 10.973, "positions_angstrom": {"Al": [[3.522, 6.893, 6.67], [9.402, 6.889, 4.196], [7.195, 4.691, 8.458], [6.668, 10.42, 2.962]], "Hf": [[4.988, 10.126, 5.445], [5.7, 0.188, 10.712], [4.786, 1.966, 7.429], [5.947, 2.318, 4.509], [6.348, 8.07, 8.331], [3.007, 2.824, 1.884], [10.05, 2.876, 7.852], [2.025, 4.031, 8.981], [2.897, 9.971, 1.886], [2.165, 8.528, 4.519], [0.463, 2.357, 4.798], [8.247, 8.958, 0.123], [0.385, 4.842, 2.163], [8.109, 5.171, 0.456], [8.637, 4.232, 5.17], [9.734, 10.176, 3.444], [1.074, 1.609, 0.005], [0.633, 6.064, 6.591], [0.409, 7.995, 1.633], [2.983, 4.409, 4.755], [3.54, 6.243, 1.386], [0.639, 9.243, 9.596], [1.92, 0.53, 7.532], [6.85, 7.51, 2.896], [9.175, 2.358, 2.413]], "O": [[4.327, 3.089, 5.604], [6.428, 9.321, 9.89], [5.149, 1.889, 0.853], [2.495, 7.852, 2.483], [5.664, 3.911, 7.759], [1.39, 9.405, 0.524], [4.92, 3.212, 2.974], [2.143, 8.088, 9.083], [0.443, 2.702, 9.442], [6.76, 4.918, 10.066], [2.546, 4.826, 2.772], [2.913, 5.569, 10.019], [8.704, 8.432, 3.875], [0.952, 3.009, 1.607], [5.295, 1.071, 9.071], [10.704, 6.611, 3.053], [2.462, 5.701, 7.533], [9.629, 2.649, 5.855], [0.278, 10.025, 7.744], [6.17, 9.085, 4.079], [1.196, 6.193, 0.951], [9.374, 5.421, 9.845], [10.341, 7.803, 10.594], [10.686, 7.192, 8.134], [8.176, 0.378, 2.847], [1.506, 10.378, 5.675], [3.736, 0.268, 6.791], [2.356, 0.9, 1.558], [9.81, 10.303, 5.469], [9.797, 5.878, 5.593], [9.683, 9.235, 1.576], [0.403, 8.116, 5.766], [2.878, 2.489, 7.993], [4.49, 4.408, 0.943], [6.684, 6.1, 7.36], [6.145, 9.236, 6.877], [1.608, 0.164, 9.551], [0.684, 9.376, 3.231], [3.467, 9.941, 3.829], [5.131, 6.654, 2.51], [4.431, 7.233, 8.317], [5.525, 0.552, 3.662], [9.973, 1.422, 0.539], [3.676, 8.513, 5.962], [6.895, 9.262, 1.654], [10.232, 3.741, 3.687], [9.641, 4.167, 1.304], [7.875, 7.047, 1.058], [2.594, 2.924, 10.749], [8.903, 1.703, 9.041], [9.664, 10.236, 9.977], [6.628, 4.239, 5.386], [7.821, 2.784, 3.844], [10.549, 1.183, 3.378], [1.167, 4.242, 5.467], [2.316, 2.565, 3.905], [0.273, 4.537, 7.912], [8.254, 7.704, 9.199], [7.692, 0.311, 0.087], [7.189, 3.542, 1.394], [4.0, 7.573, 10.945], [7.964, 5.938, 3.731], [8.469, 4.109, 7.44], [4.441, 10.158, 0.827], [4.54, 5.719, 5.801], [0.631, 1.771, 6.769], [2.273, 6.523, 5.181], [6.042, 1.068, 6.1]], "Si": [[0.106, 9.676, 6.17], [9.064, 0.749, 10.31], [3.319, 7.086, 9.566], [5.602, 3.329, 1.434], [5.771, 4.991, 6.507], [9.694, 6.902, 9.343]]}}, "structure_relaxed_by_dft": {"cubic_cell_side_angstrom": 10.964, "positions_angstrom": {"Al": [[3.525, 6.896, 6.669], [9.389, 6.879, 4.186], [7.186, 4.69, 8.462], [6.647, 10.416, 2.949]], "Hf": [[4.976, 10.131, 5.434], [5.693, 0.165, 10.7], [4.775, 1.962, 7.423], [5.948, 2.326, 4.506], [6.358, 8.065, 8.312], [3.014, 2.792, 1.887], [10.047, 2.881, 7.845], [2.024, 4.033, 8.98], [2.885, 9.947, 1.885], [2.157, 8.523, 4.515], [0.472, 2.349, 4.797], [8.239, 8.939, 0.12], [0.4, 4.826, 2.182], [8.111, 5.158, 0.473], [8.634, 4.23, 5.166], [9.724, 10.173, 3.43], [1.06, 1.615, 0.013], [0.637, 6.058, 6.576], [0.401, 7.977, 1.625], [2.99, 4.423, 4.749], [3.531, 6.23, 1.373], [0.629, 9.242, 9.587], [1.913, 0.53, 7.529], [6.845, 7.511, 2.896], [9.173, 2.358, 2.412]], "O": [[4.332, 3.108, 5.611], [6.417, 9.299, 9.882], [5.135, 1.883, 0.844], [2.481, 7.838, 2.484], [5.658, 3.904, 7.761], [1.395, 9.38, 0.515], [4.923, 3.206, 2.965], [2.148, 8.098, 9.048], [0.445, 2.705, 9.434], [6.752, 4.902, 10.076], [2.554, 4.823, 2.76], [2.919, 5.585, 10.012], [8.694, 8.422, 3.871], [0.944, 2.979, 1.636], [5.248, 1.046, 9.067], [10.698, 6.605, 3.054], [2.475, 5.682, 7.513], [9.633, 2.652, 5.849], [0.274, 10.023, 7.74], [6.151, 9.076, 4.066], [1.185, 6.174, 0.943], [9.367, 5.403, 9.847], [10.332, 7.789, 10.592], [10.693, 7.177, 8.134], [8.159, 0.379, 2.832], [1.49, 10.394, 5.663], [3.727, 0.277, 6.771], [2.363, 0.885, 1.531], [9.783, 10.291, 5.462], [9.794, 5.88, 5.584], [9.675, 9.226, 1.573], [0.409, 8.116, 5.763], [2.869, 2.486, 7.996], [4.506, 4.416, 0.935], [6.677, 6.093, 7.357], [6.14, 9.227, 6.855], [1.598, 0.168, 9.547], [0.687, 9.381, 3.215], [3.454, 9.939, 3.831], [5.119, 6.657, 2.505], [4.439, 7.237, 8.312], [5.515, 0.559, 3.662], [9.962, 1.417, 0.542], [3.659, 8.518, 5.964], [6.897, 9.251, 1.65], [10.233, 3.733, 3.691], [9.646, 4.164, 1.312], [7.881, 7.04, 1.059], [2.568, 2.959, 10.766], [8.902, 1.703, 9.036], [9.659, 10.218, 9.976], [6.624, 4.236, 5.381], [7.824, 2.779, 3.848], [10.538, 1.176, 3.383], [1.169, 4.239, 5.454], [2.333, 2.564, 3.911], [0.281, 4.536, 7.899], [8.256, 7.692, 9.185], [7.677, 0.311, 0.082], [7.198, 3.514, 1.392], [3.982, 7.6, 10.947], [7.961, 5.919, 3.713], [8.461, 4.114, 7.437], [4.466, 10.146, 0.879], [4.542, 5.726, 5.79], [0.63, 1.781, 6.774], [2.274, 6.519, 5.168], [6.043, 1.081, 6.1]], "Si": [[0.094, 9.678, 6.165], [9.052, 0.743, 10.302], [3.322, 7.105, 9.557], [5.604, 3.321, 1.418], [5.759, 4.98, 6.503], [9.693, 6.884, 9.338]]}}, "run_times": ["melt and quench on the learned potential PET-MAD-S 1.6 (with VASP's single points, to correct its pressure), 6 runs (98 to 103 atoms): 6,928 to 7,610 s each on 4 vCPUs (AMD EPYC).", "r²SCAN+rVV10 relaxation in VASP, 6 runs (98 to 103 atoms): 454 to 2,482 s each on 16 vCPUs (AMD EPYC, Intel Xeon).", "r²SCAN response to a field in VASP, 4 runs (98 to 103 atoms): 1,617 to 3,099 s each on 16 vCPUs (AMD EPYC).", "r²SCAN+rVV10 force constants in VASP, 4 runs (98 to 103 atoms): 480 to 973 s each on 16 vCPUs (AMD EPYC, Intel Xeon).", "r²SCAN+rVV10 elastic constants in VASP, 6 runs (98 to 103 atoms): 781 to 1,352 s each on 16 vCPUs (AMD EPYC, Intel Xeon).", "HSE06 levels in VASP, 4 runs (98 to 103 atoms): 159 to 399 s each on 16 vCPUs (AMD EPYC, Intel Xeon).", "r²SCAN optical spectrum in VASP, 4 runs (98 to 103 atoms): 431 to 755 s each on 16 vCPUs (AMD EPYC, Intel Xeon)."]}